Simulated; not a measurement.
{"formula": "C18H16Cl2N2O10", "space_group": "P-1", "property": "electric field gradients and quadrupole couplings", "method": {"name": "r²SCAN+rVV10", "program": "dft", "known_error": "In our tests on 74 crystals, 83 quadrupole couplings of various elements lay typically 10% from the measured ones, and within 25% four times in five, though small ones can be far off."}, "notes": ["The gradients are for atoms at rest. Vzz is the tensor's principal value of largest size. A coupling is the size of eQVzz/h, for the isotope's tabulated quadrupole moment Q (Stone, IAEA, INDC(NDS)-0833, 2021). A site's number counts its element's sites in the structure's order.", "Our tests had no ²H, and no ¹⁴N in a molecule. Where water or a CH₃, NH₃ or NH₄ group turns, a measured coupling is an average, and can be far smaller."], "caution": "Some of these results are doubtful; see the notes after them.", "structure": {"cell": {"a": 6.745, "b": 8.215, "c": 9.551, "alpha": 106.21, "beta": 93.14, "gamma": 108.78}, "sites": [["C", "2i", 0.0281, 0.1748, 0.4978], ["C", "2i", 0.0507, 0.0304, 0.3681], ["C", "2i", 0.2065, 0.4728, 0.9262], ["C", "2i", 0.254, 0.4347, 0.0538], ["C", "2i", 0.2529, 0.6527, 0.9352], ["C", "2i", 0.3394, 0.7942, 0.0655], ["C", "2i", 0.3453, 0.5737, 0.188], ["C", "2i", 0.3848, 0.7528, 0.1915], ["C", "2i", 0.4097, 0.5404, 0.3256], ["H", "2i", -0.001, 0.9525, 0.7357], ["H", "2i", 0.1343, 0.3093, 0.5033], ["H", "2i", 0.135, 0.826, 0.5119], ["H", "2i", 0.1371, 0.3648, 0.8223], ["H", "2i", 0.2168, 0.0375, 0.3746], ["H", "2i", 0.3723, 0.9327, 0.0682], ["H", "2i", 0.4617, 0.6355, 0.5349], ["H", "2i", 0.4571, 0.8602, 0.2946], ["O", "2i", 0.0822, 0.145, 0.6331], ["O", "2i", 0.0772, 0.5732, 0.6983], ["O", "2i", 0.2957, 0.8486, 0.798], ["O", "2i", 0.4126, 0.6655, 0.4466], ["O", "2i", 0.4608, 0.409, 0.3238], ["N", "2i", 0.2052, 0.6942, 0.8004], ["Cl", "2i", 0.1833, 0.2078, 0.0396]], "relaxed_in": "r²SCAN+rVV10", "starting_structure": "a measured one from the Crystallography Open Database"}, "values": {"sites": {"C1": {"Vzz_1e21_V_per_m2": 3.86, "asymmetry": 0.15}, "C2": {"Vzz_1e21_V_per_m2": 3.78, "asymmetry": 0.21}, "C3": {"Vzz_1e21_V_per_m2": 3.08, "asymmetry": 0.47}, "C4": {"Vzz_1e21_V_per_m2": -3.22, "asymmetry": 0.59}, "C5": {"Vzz_1e21_V_per_m2": -3.16, "asymmetry": 0.48}, "C6": {"Vzz_1e21_V_per_m2": 3.23, "asymmetry": 0.26}, "C7": {"Vzz_1e21_V_per_m2": 1.97, "asymmetry": 0.55}, "C8": {"Vzz_1e21_V_per_m2": 3.33, "asymmetry": 0.24}, "C9": {"Vzz_1e21_V_per_m2": 3.58, "asymmetry": 0.71}, "H1": {"Vzz_1e21_V_per_m2": 2.75, "asymmetry": 0.07, "isotope": "2H", "quadrupole_coupling_size_MHz": 0.19, "highest_NQR_line_MHz": 0.146}, "H2": {"Vzz_1e21_V_per_m2": 2.76, "asymmetry": 0.07, "isotope": "2H", "quadrupole_coupling_size_MHz": 0.19, "highest_NQR_line_MHz": 0.146}, "H3": {"Vzz_1e21_V_per_m2": 2.61, "asymmetry": 0.07, "isotope": "2H", "quadrupole_coupling_size_MHz": 0.18, "highest_NQR_line_MHz": 0.138}, "H4": {"Vzz_1e21_V_per_m2": 2.54, "asymmetry": 0.06, "isotope": "2H", "quadrupole_coupling_size_MHz": 0.175, "highest_NQR_line_MHz": 0.134}, "H5": {"Vzz_1e21_V_per_m2": 2.61, "asymmetry": 0.07, "isotope": "2H", "quadrupole_coupling_size_MHz": 0.181, "highest_NQR_line_MHz": 0.139}, "H6": {"Vzz_1e21_V_per_m2": 2.86, "asymmetry": 0.04, "isotope": "2H", "quadrupole_coupling_size_MHz": 0.198, "highest_NQR_line_MHz": 0.151}, "H7": {"Vzz_1e21_V_per_m2": 2.39, "asymmetry": 0.15, "isotope": "2H", "quadrupole_coupling_size_MHz": 0.165, "highest_NQR_line_MHz": 0.13}, "H8": {"Vzz_1e21_V_per_m2": 2.85, "asymmetry": 0.06, "isotope": "2H", "quadrupole_coupling_size_MHz": 0.197, "highest_NQR_line_MHz": 0.151}, "O1": {"Vzz_1e21_V_per_m2": -18.7, "asymmetry": 0.84, "isotope": "17O", "quadrupole_coupling_size_MHz": 11.6, "highest_NQR_line_MHz": 3.13}, "O2": {"Vzz_1e21_V_per_m2": -22.6, "asymmetry": 0.6, "isotope": "17O", "quadrupole_coupling_size_MHz": 14.0, "highest_NQR_line_MHz": 3.96}, "O3": {"Vzz_1e21_V_per_m2": -22.3, "asymmetry": 0.63, "isotope": "17O", "quadrupole_coupling_size_MHz": 13.8, "highest_NQR_line_MHz": 3.88}, "O4": {"Vzz_1e21_V_per_m2": 12.5, "asymmetry": 0.15, "isotope": "17O", "quadrupole_coupling_size_MHz": 7.73, "highest_NQR_line_MHz": 2.31}, "O5": {"Vzz_1e21_V_per_m2": -13.5, "asymmetry": 0.33, "isotope": "17O", "quadrupole_coupling_size_MHz": 8.37, "highest_NQR_line_MHz": 2.46}, "N": {"Vzz_1e21_V_per_m2": -2.33, "asymmetry": 0.02, "isotope": "14N", "quadrupole_coupling_size_MHz": 1.15, "highest_NQR_line_MHz": 0.869}, "Cl": {"Vzz_1e21_V_per_m2": 36.7, "asymmetry": 0.2, "Vzz_axis": "towards a neighbouring C", "isotope": "35Cl", "quadrupole_coupling_size_MHz": 72.5, "highest_NQR_line_MHz": 36.5}}}, "ground_state": {"method": "r²SCAN+rVV10", "program": "dft", "energy_above_hull_meV_per_atom": 385, "magnetic_order": "none"}, "notes_on_the_results": {"notes": ["By Löwdin's projections, Cl's p orbital along the axis of Vzz holds 1.26 electrons, and the two across it 1.93 each on average. These counts move charge from anions to cations, so they compare only between sites with like neighbours, and to about 0.03 electron. In our tests such counts followed large changes of a gradient, but not always those of about 10%.", "Where the asymmetry is near 1, Vzz's sign and axis say little.", "The remaining notes are on the crystal's structure and ground state.", "Its volume ends 6% smaller than in the measured structure from which it began. The calculation leaves out thermal and zero-point expansion.", "In our tests on crystals of molecules, so narrow a gap in r²SCAN+rVV10 was typically 25 to 40% narrower than HSE06's, which may itself be too narrow."]}, "run_times": {"this_property": ["r²SCAN+rVV10 single point with electric field gradients (48 atoms, 96 k-points): 23 s on 16 vCPUs (AMD EPYC).", "r²SCAN+rVV10 single point (48 atoms, 96 k-points): 22 s on 16 vCPUs (AMD EPYC).", "Together these used 12 vCPU-minutes."]}}